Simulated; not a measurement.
{"material": "amorphous SiO₂/largely crystalline HfO₂ with an oxide layer of 75% Ta and 25% Pr", "family": "dipole layers between amorphous silica and largely crystalline hafnia", "design": {"dopant": "Pr", "codopant": "Ta", "share": 75}, "added_cations_1e14_per_cm2": {"Pr": 1.81, "Ta": 5.44}, "method": "Learned potentials made this structure. NEP89 quenched the two films, and PET-MAD relaxed them, and then, with every mass set to 25 u, melted the middle of the stack at 5000 K, held it at 3200 K for 4.5 ps, cooled it to 1400 K in 9 ps and then to 100 K, and relaxed it. r²SCAN in our DFT code at 500 eV (PAW, Γ point, dipole correction) then relaxed it for up to 12 steps, towards 0.12 eV/Å. Atoms tagged 0 stayed where the potentials put them, and those tagged 2 moved as one body. The undoped stacks' and crystalline oxides' values were calculated beforehand in our DFT code, with the same PAW files. A threshold shift is the vacuum step of a blank, which is the same stack with a layer of HfO₂, less this stack's. The learned potential is poor for open 4f shells, so it melted La in place of Pr, and only the DFT relaxation tells the two apart. There Pr is trivalent, with its 4f electrons held in the core, so their levels are left out of the gap.", "check_against_measurements": "This method missed its check: for six elements, differences between mean shifts were 0.32 V off, where 0.25 was allowed and predicting no change gives 0.44. That supports a large change's direction, and not its size. The other quantities are unchecked. No measured shift was compared for Pr.", "limits": "There is no silicon channel, gate metal or fixed charge, and the layer was put at the interface by hand. The potentials have no explicit long-range electrostatics. PET-MAD's energies favour large dipoles more than r²SCAN's do, so it probably exaggerates differences between layers. The slab's free faces can set its gap. The melt's height is fixed by an assumed volume for each oxide, which the added thickness mostly repeats.", "note": "This is one small glass. Its step scatters from glass to glass by 0.6 to 1.2 V, depending on the layer, so only the mean of many is a prediction. A state's shares are as our DFT code divides it among the atoms, and another division would give other shares.", "caution": "Some of these results are doubtful; see the notes after them.", "zero_of_the_shifts": "The blank only adds HfO₂ to HfO₂, which should shift nothing, yet its vacuum step lies 0.26 ± 0.05 V from that of the stack with no layer, for an unknown cause. So the zero of these shifts is unsure by about that much, and those from the blank were mostly more negative than the measured ones. This layer's mean shift is negative from the blank and positive from the stack with no layer, so the calculation doesn't show which way it moves a threshold.", "threshold_shift_of_all_cells_V": {"mean": -0.26, "standard_error": 0.074, "cells": 127, "mean_from_the_stack_with_no_layer": 0.009}, "r2SCAN": {"vacuum_step_hafnia_less_silica_eV": -1.707, "slab_gap_eV": 4.052, "highest_filled_state_shares": {"O": 0.94, "Si": 0.03, "Hf": 0.0, "Ta": 0.0, "Pr": 0.02}, "lowest_empty_state_shares": {"O": 0.34, "Si": 0.01, "Hf": 0.05, "Ta": 0.59, "Pr": 0.01}, "threshold_shift_V": 0.017, "largest_force_left_eV_per_angstrom": 0.437, "dopants": {"Pr": {"effective_coordination_number": 6.09, "oxygen_bond_angstrom": 2.459, "share_of_its_oxygens_on_Si": 0.45, "share_of_its_oxygens_on_Hf": 0.27}, "Ta": {"effective_coordination_number": 4.57, "oxygen_bond_angstrom": 1.901, "share_of_its_oxygens_on_Si": 0.3, "share_of_its_oxygens_on_Hf": 0.39}}, "Si_O_Si_bridges": 40, "oxygens_on_one_Si": 16, "O_O_bonds": 0}, "structure_from_the_learned_potentials": {"cell_angstrom": [10.5, 10.5, 30.0], "elements": "O O O O O O O O O Si O O Si Si O Si Si Si O O O O O O O Si O O O O O Si O O O O O O O O O O Si Si Si O Si O O O Si O O O Si Si O O Si Si Si O Si O Si Si O O Si O Si Si O Hf O O O O O O O Hf Hf O O O Hf Hf O Hf O O O Hf Hf O Hf O O O Hf O O O O O O Hf O O O O Hf O O Hf O Hf Hf O O O O Hf O Hf O O O O O Hf O Hf Hf O Hf Hf O Hf O Hf O O Ta O O Pr O O O O O Ta O O Ta O O O O O Ta O O O O Ta Pr Ta", "tags": "10010001001010111010110111011000110111100011001000000010111011111011000022212112122111212112221111111212121121222111112212211211122222122122212211111111111111111111111111", "positions_angstrom": [[2.131, 2.25, 10.798], [7.977, 2.748, 7.039], [0.426, 9.484, 7.621], [3.601, 9.502, 15.046], [2.584, 2.646, 5.911], [4.185, 0.449, 6.373], [9.515, 9.741, 5.435], [1.704, 5.864, 10.057], [2.039, 4.202, 7.938], [7.746, 1.691, 8.234], [1.569, 7.732, 11.777], [6.371, 1.012, 7.778], [2.492, 1.03, 9.708], [0.568, 9.525, 5.995], [8.581, 10.394, 16.135], [5.372, 5.246, 9.796], [2.18, 6.197, 11.57], [9.56, 9.828, 8.409], [6.366, 10.052, 10.399], [1.297, 8.131, 5.498], [8.56, 6.024, 10.316], [4.088, 0.713, 9.838], [8.597, 4.931, 5.798], [8.867, 8.138, 12.469], [7.486, 1.937, 9.854], [1.331, 3.078, 12.052], [0.085, 3.268, 6.41], [0.23, 9.882, 12.2], [5.469, 8.288, 12.755], [8.351, 9.051, 7.654], [9.152, 0.88, 8.239], [5.559, 10.349, 7.031], [1.666, 2.463, 13.581], [8.326, 6.113, 14.134], [2.138, 6.81, 7.673], [1.774, 10.124, 10.166], [9.495, 9.302, 9.963], [6.058, 1.508, 12.076], [1.696, 4.786, 12.268], [9.245, 4.48, 8.381], [2.243, 1.184, 8.064], [7.773, 6.522, 7.749], [8.685, 7.676, 14.07], [0.318, 7.586, 16.254], [9.147, 3.828, 6.873], [1.614, 5.299, 5.615], [4.843, 7.507, 11.516], [8.038, 7.598, 5.412], [1.598, 0.23, 5.662], [6.657, 4.666, 9.008], [1.607, 3.85, 6.419], [4.051, 5.562, 8.931], [10.165, 6.702, 6.778], [6.602, 9.758, 5.891], [7.099, 0.846, 11.018], [1.216, 6.734, 6.338], [2.754, 10.159, 12.564], [7.225, 1.758, 17.338], [4.908, 9.814, 9.762], [2.69, 1.112, 6.494], [7.069, 0.336, 16.572], [7.504, 8.47, 14.771], [9.304, 9.462, 11.587], [4.143, 8.618, 10.545], [1.649, 9.387, 11.625], [8.066, 5.465, 8.929], [5.829, 6.59, 10.608], [8.333, 0.229, 11.841], [8.619, 6.443, 6.376], [5.19, 9.317, 8.262], [2.451, 5.576, 8.686], [8.099, 9.102, 6.042], [5.57, 3.957, 22.771], [4.101, 7.458, 24.158], [2.805, 2.211, 24.533], [0.375, 9.055, 17.008], [5.247, 9.207, 24.584], [6.818, 9.046, 20.899], [4.839, 3.648, 19.844], [8.1, 3.959, 22.581], [2.003, 0.407, 18.937], [6.687, 5.707, 23.062], [1.436, 2.21, 23.058], [1.586, 9.259, 20.877], [6.946, 5.596, 20.95], [1.634, 5.702, 20.934], [1.438, 9.209, 23.056], [0.364, 5.473, 18.746], [10.499, 2.207, 24.585], [3.157, 0.338, 20.526], [6.628, 7.282, 18.979], [2.806, 9.212, 24.531], [2.804, 5.713, 24.532], [4.101, 0.457, 24.161], [8.328, 3.948, 20.452], [10.463, 4.637, 14.57], [3.057, 4.178, 20.526], [4.978, 7.347, 15.656], [6.453, 9.809, 17.669], [4.577, 2.552, 17.474], [6.032, 2.234, 18.896], [2.851, 7.459, 22.574], [1.341, 7.372, 18.954], [5.246, 5.707, 24.584], [9.994, 6.491, 17.137], [8.055, 5.71, 24.537], [10.092, 3.365, 19.687], [5.72, 5.459, 19.199], [0.32, 3.96, 22.772], [1.473, 1.83, 16.668], [0.322, 7.46, 22.771], [10.499, 9.209, 24.584], [9.352, 7.459, 24.164], [7.392, 3.973, 12.805], [9.371, 8.776, 19.808], [5.62, 9.117, 19.307], [0.18, 3.988, 17.204], [5.616, 8.948, 14.6], [4.1, 3.956, 24.162], [8.101, 0.459, 22.579], [9.315, 5.848, 19.947], [8.057, 2.211, 24.538], [8.102, 7.458, 22.579], [1.043, 2.326, 18.661], [6.144, 4.088, 15.787], [6.688, 2.209, 23.064], [2.145, 2.26, 20.709], [7.101, 2.374, 20.716], [4.085, 9.018, 20.693], [2.85, 0.459, 22.575], [5.573, 0.459, 22.771], [9.353, 0.458, 24.162], [0.322, 0.459, 22.767], [1.436, 5.71, 23.058], [2.757, 7.472, 20.439], [5.247, 2.208, 24.588], [6.689, 9.208, 23.061], [0.502, 9.389, 19.018], [5.575, 7.458, 22.77], [9.351, 3.958, 24.165], [8.056, 9.211, 24.536], [8.088, 7.47, 20.46], [2.848, 3.959, 22.577], [10.498, 5.709, 24.586], [3.663, 7.011, 16.853], [2.748, 4.26, 15.741], [3.923, 8.108, 18.34], [9.359, 5.139, 12.168], [10.156, 0.77, 18.23], [9.761, 2.25, 15.462], [2.045, 4.176, 18.819], [4.149, 6.022, 20.378], [4.389, 5.483, 17.592], [5.759, 3.346, 12.391], [4.948, 0.649, 19.618], [3.717, 6.419, 11.972], [4.444, 3.325, 15.794], [10.144, 7.856, 14.811], [7.208, 4.142, 18.702], [1.888, 7.066, 16.149], [4.608, 3.7, 13.727], [6.151, 0.27, 15.253], [2.656, 0.384, 14.319], [3.83, 1.682, 14.98], [0.922, 10.483, 14.872], [10.286, 3.113, 11.742], [4.97, 4.081, 10.855], [10.278, 0.621, 16.27], [8.358, 4.466, 15.866], [1.021, 3.446, 15.425]]}, "structure_after_r2SCAN": {"cell_angstrom": [10.5, 10.5, 30.0], "elements": "O O O O O O O O O Si O O Si Si O Si Si Si O O O O O O O Si O O O O O Si O O O O O O O O O O Si Si Si O Si O O O Si O O O Si Si O O Si Si Si O Si O Si Si O O Si O Si Si O Hf O O O O O O O Hf Hf O O O Hf Hf O Hf O O O Hf Hf O Hf O O O Hf O O O O O O Hf O O O O Hf O O Hf O Hf Hf O O O O Hf O Hf O O O O O Hf O Hf Hf O Hf Hf O Hf O Hf O O Ta O O Pr O O O O O Ta O O Ta O O O O O Ta O O O O Ta Pr Ta", "tags": "10010001001010111010110111011000110111100011001000000010111011111011000022212112122111212112221111111212121121222111112212211211122222122122212211111111111111111111111111", "positions_angstrom": [[2.09, 2.281, 10.769], [7.977, 2.748, 7.039], [0.426, 9.484, 7.621], [3.501, 9.436, 15.208], [2.584, 2.646, 5.911], [4.185, 0.449, 6.373], [9.515, 9.741, 5.435], [1.696, 5.873, 10.043], [2.039, 4.202, 7.938], [7.746, 1.691, 8.234], [1.555, 7.753, 11.763], [6.371, 1.012, 7.778], [2.483, 1.053, 9.704], [0.568, 9.525, 5.995], [8.405, 10.646, 16.132], [5.379, 5.259, 9.792], [2.14, 6.219, 11.554], [9.56, 9.828, 8.409], [6.344, 10.036, 10.407], [1.297, 8.131, 5.498], [8.519, 6.006, 10.33], [4.081, 0.728, 9.848], [8.597, 4.931, 5.798], [8.886, 8.106, 12.349], [7.476, 1.931, 9.858], [1.233, 3.131, 11.974], [0.085, 3.268, 6.41], [0.239, 9.902, 12.192], [5.395, 8.284, 12.74], [8.351, 9.051, 7.654], [9.152, 0.88, 8.239], [5.559, 10.349, 7.031], [1.499, 2.573, 13.522], [8.155, 6.265, 14.118], [2.138, 6.81, 7.673], [1.784, 10.148, 10.179], [9.534, 9.292, 9.941], [6.098, 1.482, 12.098], [1.593, 4.842, 12.258], [9.245, 4.48, 8.381], [2.243, 1.184, 8.064], [7.773, 6.522, 7.749], [8.643, 7.778, 13.964], [0.243, 7.774, 16.142], [9.147, 3.828, 6.873], [1.614, 5.299, 5.615], [4.799, 7.506, 11.49], [8.038, 7.598, 5.412], [1.598, 0.23, 5.662], [6.657, 4.666, 9.008], [1.607, 3.85, 6.419], [4.051, 5.562, 8.931], [10.165, 6.702, 6.778], [6.602, 9.758, 5.891], [7.106, 0.819, 11.005], [1.216, 6.734, 6.338], [2.772, 10.114, 12.604], [7.133, 2.378, 16.844], [4.886, 9.819, 9.756], [2.69, 1.112, 6.494], [6.972, 0.806, 16.466], [7.565, 8.791, 14.545], [9.335, 9.46, 11.546], [4.104, 8.621, 10.522], [1.659, 9.4, 11.625], [8.066, 5.465, 8.929], [5.811, 6.615, 10.592], [8.351, 0.212, 11.812], [8.619, 6.443, 6.376], [5.19, 9.317, 8.262], [2.451, 5.576, 8.686], [8.099, 9.102, 6.042], [5.46, 4.245, 22.603], [3.99, 7.746, 23.99], [2.695, 2.499, 24.365], [0.183, 9.252, 16.895], [5.137, 9.495, 24.416], [6.723, 9.368, 20.776], [4.747, 3.961, 19.568], [7.99, 4.247, 22.413], [1.829, 0.678, 18.786], [6.577, 5.995, 22.894], [1.326, 2.499, 22.89], [1.476, 9.515, 20.725], [6.799, 5.904, 20.75], [1.541, 5.972, 20.754], [1.327, 9.497, 22.888], [0.262, 5.706, 18.622], [10.388, 2.495, 24.417], [2.979, 0.635, 20.375], [6.455, 7.689, 18.824], [2.696, 9.5, 24.363], [2.694, 6.002, 24.364], [3.99, 0.746, 23.993], [8.168, 4.278, 20.264], [10.292, 4.798, 14.479], [2.976, 4.45, 20.344], [5.212, 7.647, 15.732], [6.422, 10.774, 17.906], [4.406, 2.66, 17.334], [5.947, 2.469, 18.666], [2.74, 7.747, 22.406], [1.254, 7.655, 18.808], [5.135, 5.995, 24.415], [9.936, 6.679, 17.022], [7.945, 5.998, 24.369], [9.948, 3.684, 19.564], [5.563, 5.793, 18.95], [0.21, 4.248, 22.604], [1.286, 1.991, 16.563], [0.211, 7.748, 22.602], [10.389, 9.497, 24.416], [9.241, 7.747, 23.996], [7.412, 3.936, 13.038], [9.248, 9.039, 19.68], [5.503, 9.558, 19.251], [0.015, 4.121, 17.095], [5.665, 9.092, 14.507], [3.989, 4.245, 23.994], [7.99, 0.747, 22.411], [9.198, 6.16, 19.792], [7.946, 2.499, 24.37], [7.992, 7.746, 22.411], [0.858, 2.59, 18.534], [5.74, 4.53, 15.773], [6.578, 2.498, 22.895], [1.985, 2.547, 20.578], [6.994, 2.67, 20.482], [3.996, 9.324, 20.593], [2.74, 0.748, 22.407], [5.462, 0.748, 22.603], [9.243, 0.746, 23.994], [0.212, 0.747, 22.599], [1.325, 5.999, 22.89], [2.679, 7.755, 20.281], [5.137, 2.496, 24.42], [6.578, 9.497, 22.893], [0.378, 9.625, 18.898], [5.464, 7.746, 22.602], [9.24, 4.246, 23.997], [7.946, 9.5, 24.368], [7.933, 7.751, 20.29], [2.738, 4.248, 22.409], [10.387, 5.998, 24.418], [3.605, 7.64, 16.665], [2.578, 4.391, 15.606], [3.809, 8.722, 18.17], [9.293, 5.188, 12.23], [9.971, 1.01, 18.135], [9.625, 2.376, 15.281], [1.933, 4.398, 18.67], [4.058, 6.304, 20.235], [4.085, 6.092, 17.546], [5.827, 3.319, 12.406], [4.761, 1.051, 19.628], [3.685, 6.404, 11.946], [4.242, 3.477, 15.682], [10.096, 7.972, 14.682], [7.103, 4.488, 18.472], [1.822, 7.348, 16.017], [4.566, 3.543, 13.658], [5.976, 0.432, 15.267], [2.588, 0.325, 14.359], [3.628, 1.697, 14.947], [0.824, 10.577, 14.815], [10.206, 3.196, 11.6], [5.058, 4.1, 10.89], [10.16, 0.787, 16.194], [8.111, 4.423, 15.765], [0.851, 3.565, 15.262]]}, "notes_on_the_results": {"known_limit": "Where our DFT code holds a lanthanide's 4f shell in the core, it uses pslibrary's PAW files with an added f projector. That projector was set by agreement with VASP, so a repeat in VASP isn't wholly independent. "}, "run_times": ["melt and quench of 2 cells with the learned potential PET-MAD, 64 runs (170 atoms): 3,091 to 5,997 s each on 4 vCPUs (AMD EPYC, Intel Xeon).", "r²SCAN relaxation in our DFT code, 128 runs (170 atoms): 136 to 836 s each on 16 vCPUs (AMD EPYC, Intel Xeon).", "HSE06 single point in our DFT code, 4 runs (170 atoms): 491 to 578 s each on 16 vCPUs (AMD EPYC)."]}